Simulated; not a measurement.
{"fragment": "cyclo[CH2CH2CH2CH2CH2CH2]", "formula": "C6H12", "face": "RuAl(100)", "about": "Part of a network of reactions for the thermal atomic layer deposition of RuAl on itself. The slab was cut from the crystal at rev-vdW-DF2's lattice (a = 2.993 Å), and is 8.8 Å thick, with its lowest 57% of atoms held and Al outermost. In rev-vdW-DF2 it had the lowest surface energy of 8 endings of 5 low-index faces that aren't polar, each in its smallest cell, at chemical potentials midway between those of the film's equilibria with its two neighbouring solids. In rev-vdW-DF2's tests of this slab with Cl, CO and an adatom, a finer k-mesh than the energies' moved an energy of adsorption by up to 0.02 eV (0.9%), a wider cell (where the site was the same) by 0.02 eV (0.9%), and more held layers by 0.02 eV (1.2%), where the percentages are of those energies' mean size.", "method": "Plane-wave PAW DFT. rev-vdW-DF2 made the structures and vibrations, from starts that learned potentials proposed, and r²SCAN+rVV10, optB88-vdW and RPBE are single points on those structures. optB88-vdW is close kin to rev-vdW-DF2, so their agreement shows little, and RPBE has no dispersion, so it binds large fragments too weakly. A star marks what is adsorbed. Each fragment is alone in its cell on a clean face, where a film that grows is crowded and rough. Energies are electronic, with no zero-point energy unless they say so. The slab is Al48Ru36, with its lowest 48 atoms held, in a cell of 1.07 nm² by 27.5 Å, with a dipole correction. Its k-mesh is 2×2 shifted for structures and 3×3 for energies, which are extrapolated from a Gaussian smearing of 0.2 eV. Each energy had a search for lower electronic states. rev-vdW-DF2's also tested for a magnet, and the other methods have spin only where it found one. Free molecules and solids were relaxed in rev-vdW-DF2 too, in cells and meshes of their own, and each method has one cutoff for them and the slab. Atoms count as bonded within 1.22 times the sum of their covalent radii plus 0.1 Å, and hollows of different stacking aren't told apart. Wavenumbers are with the slab held still, so by the reduced mass the stretch of a bond to one of its atoms is too low, by up to about half where that atom is much the lighter.", "search": "The learned potential PET-MAD relaxed 112 starts, which were made by docking it at random sites. It then tried 96 changes to the lowest. Another learned potential relaxed 144 more starts. DFT relaxed 5 of the proposed structures.", "known_errors": ["Against 9 binding energies of H, O and small molecules on Ru, Rh and Ir, derived from measurements, the mean absolute error was 0.33 eV (29% of the mean size) in rev-vdW-DF2, 0.49 (43%) in r²SCAN+rVV10, 0.33 (29%) in optB88-vdW and 0.29 (25%) in RPBE. In rev-vdW-DF2, all of them were too strong. RPBE's error is mostly that of NH₃ and two alkanes, which it binds too weakly or not at all. In rev-vdW-DF2, 7 differences between them of over 0.2 eV (0.61 on average) were 25% off, and 100% had the right sign. So rev-vdW-DF2 missed our pass mark (0.2 eV and 25%, with differences under 50% off and 85% right in sign). Trends between faces are barely tested. No measured case had a halogen, a precursor or a large ligand, or was on Mo or a compound.", "A random 75 early fragments were searched again, about three times as hard and from another seed. In rev-vdW-DF2 that found a state over 0.1 eV lower (3% of a mean formation energy) in 6 of them, by at most 0.8 eV. The larger ones among them had had about 50 to 65 starts on PET-MAD, where later ones have 112."], "adsorption_energy_eV": {"reaction": "cyclo[CH2CH2CH2CH2CH2CH2](g) → cyclo[CH2CH2CH2CH2CH2CH2]*", "rev-vdW-DF2": -0.43, "r²SCAN+rVV10": -0.42, "optB88-vdW": -0.52, "RPBE": 0.17, "range": "0.69 eV, 179% of their mean size (0.10 eV without RPBE)", "signs": "differ, but only by RPBE's"}, "formation_energy_eV": {"reaction": "6 CH4(g) → cyclo[CH2CH2CH2CH2CH2CH2]* + 6 H2(g)", "rev-vdW-DF2": 3.39, "r²SCAN+rVV10": 3.92, "optB88-vdW": 3.31, "RPBE": 4.88, "range": "1.57 eV, 41% of their mean size (0.61 eV without RPBE)", "signs": "agree"}, "desorption": {"about": "Whole, by detailed balance with an ideal gas, assuming that every collision sticks with no barrier, on 15 sites a nm². It may react sooner. The adsorbate's atoms vibrate harmonically on a rigid slab, with imaginary modes and those under 50 cm⁻¹ raised to that, which understates the entropy of what is loosely bound.", "°C": [200, 300, 400], "rev-vdW-DF2_zero_point_change_on_adsorbing_eV": -0.02, "free_energy_of_adsorption_at_10_Pa_eV": {"rev-vdW-DF2": [0.65, 0.86, 1.07], "r²SCAN+rVV10": [0.65, 0.86, 1.07], "optB88-vdW": [0.55, 0.77, 0.98]}, "log10_rate_constant_per_s": {"rev-vdW-DF2": [10.8, 11.5, 11.9], "r²SCAN+rVV10": [10.8, 11.5, 11.9], "optB88-vdW": [9.8, 10.7, 11.2], "range": [1.0, 0.8, 0.7]}, "unbound_at_this_structure_or_too_weakly_bound_for_a_rate_in": ["RPBE"]}, "in_rev-vdW-DF2": {"bonded": "no bond to the slab", "bonds_to_the_slab_Å": "none, and the nearest contact is 2.53 Å", "own_bonds_Å": {"C1–C4": 1.53, "C4–C7": 1.53, "C7–C10": 1.53, "C10–C13": 1.53, "C1–C16": 1.53, "C13–C16": 1.53}, "bader_charge_e": -0.1, "bader_charges_e": {"C1": 0.05, "C4": 0.04, "C7": 0.05, "C10": 0.04, "C13": 0.05, "C16": 0.04}, "work_function_eV": {"clean": 3.36, "with_it": 3.14}, "largest_move_of_a_slab_atom_Å": 0.01, "wavenumbers_cm-1": "26 29 41 49 55 60 227 229 367 420 421 500 762 766 791 851 853 879 883 1010 1017 1018 1030 1080 1091 1138 1225 1236 1250 1250 1300 1309 1313 1318 1339 1339 1401 1406 1422 1426 1428 1444 2795 2806 2853 2906 2907 2911 2947 2949 2953 2955 2957 2959", "structure_Å": "C1 0.00 0.00 4.15; H2 -0.06 -0.01 5.26; H3 -0.66 0.82 3.81; C4 1.45 0.27 3.72; H5 1.47 0.38 2.62; H6 1.81 1.22 4.14; C7 2.38 -0.88 4.12; H8 2.44 -0.93 5.22; H9 3.40 -0.69 3.75; C10 1.86 -2.23 3.59; H11 1.91 -2.20 2.48; H12 2.53 -3.05 3.90; C13 0.42 -2.50 4.01; H14 0.38 -2.63 5.11; H15 0.06 -3.44 3.56; C16 -0.50 -1.34 3.61; H17 -1.54 -1.53 3.94; H18 -0.55 -1.29 2.50"}, "run_times": ["a search for a fragment's poses with the learned potential PET-MAD (102 atoms): 444 s on 16 vCPUs (AMD EPYC).", "relaxations with a learned potential, and not DFT (102 atoms): 14 s on one shared H100.", "rev-vdW-DF2 relaxation of a slab, 6 runs (84 to 102 atoms): 28 to 247 s each on 16 vCPUs (AMD EPYC).", "rev-vdW-DF2 single point on a slab, with a search for lower electronic states, 3 runs (84 to 102 atoms): 16 to 380 s each on 16 vCPUs (AMD EPYC).", "r²SCAN+rVV10 single point on a slab, with a search for lower electronic states, 2 runs (84 to 102 atoms): 105 to 213 s each on 16 vCPUs (AMD EPYC).", "optB88-vdW single point on a slab, with a search for lower electronic states, 2 runs (84 to 102 atoms): 30 to 69 s each on 16 vCPUs (AMD EPYC).", "RPBE single point on a slab, with a search for lower electronic states, 2 runs (84 to 102 atoms): 25 to 42 s each on 16 vCPUs (AMD EPYC).", "rev-vdW-DF2 force constants of an adsorbate by finite differences in the DFT code, 3 runs (102 atoms): 602 to 672 s each on 16 vCPUs (AMD EPYC)."]}